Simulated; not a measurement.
{"formula": "Ca3PdSn3Ge2", "space_group": "P-62m", "property": "optical response and colour of a metal", "method": {"name": "r²SCAN", "program": "dft", "known_error": "In our tests on 21 metals, its reflectance near 633 nm missed the measured one by 4 percentage points in the median, but by 19 to 28 in copper, TiN and AuAl₂, and in an earlier test by 38 in VN."}, "notes": ["The spectrum is that of independent particles, without local fields or spin–orbit coupling. The free electrons' damping isn't calculated, but taken as 0.1 eV. The transitions between bands are smeared by 0.1 eV, and their lifetimes, which would smooth peaks and dips, are left out.", "A reflectance is a flat surface's at normal incidence, and the colour is that of its mirror reflection in daylight. They and ε are means over polarisations. The film is free-standing and has that mean ε, and the sunlight is AM1.5G. The sphere is far smaller than the wavelength, and a value for a range is a mean over photon energy.", "The lowest plasmon is taken as the first energy at which ε₁ rises through zero with an ε₂ under 2, or under 5 if that zero is sharp. The strongest peak of energy loss can lie far higher. Over 8 eV ε₁ often grazes zero, so the plasmon can be many eV wide, and another zero could have counted. Its energy hasn't been tested against measurement."], "values": {"unscreened_plasma_energy_of_free_electrons_eV": 4.3, "least_unscreened_plasma_energy_over_polarisations_eV": 3.57, "polarisation_of_plasmon_and_onset": "across c", "lowest_plasmon_eV": 13.16, "interband_onset_eV": null, "reflectance_percent": {"450 nm": 51, "550 nm": 52, "633 nm": 55, "650 nm": 55}, "permittivity_at_633_nm": {"ε1": -2.6, "ε2": 22}, "interband_ε2": {"0.5 eV": 49, "0.75 eV": 24, "1 eV": 21, "1.25 eV": 27, "1.5 eV": 28, "2 eV": 21, "3 eV": 12, "5 eV": 7.3}, "plasmonic_quality_−ε1/ε2_at_633_nm": 0.12, "colour_CIELAB": {"L*": 78, "a*": 1, "b*": 1, "C*": 1}, "sunlight_absorbed_by_an_opaque_piece_percent": 43, "daylight_through_a_10_nm_film_percent": 24, "width_of_hyperbolic_range_eV": 0.0, "absorption_of_a_small_sphere_in_water_um2_per_um3": {"400 to 700 nm": 15, "700 to 1350 nm": 5.7}, "mean_interband_ε2_from_800_to_2500_nm": 27}, "structure": {"cell": {"a": 7.47, "c": 4.414}, "sites": [["Ca", "3f", 0.4097, 0, 0], ["Pd", "1a", 0, 0, 0], ["Sn", "3g", 0.7559, 0, 0.5], ["Ge", "2d", "1/3", "2/3", 0.5]], "relaxed_in": "r²SCAN", "starting_structure": "a calculated one from the Alexandria database"}, "ground_state": {"method": "r²SCAN", "program": "dft", "energy_above_hull_meV_per_atom": 24, "magnetic_order": "none"}, "notes_on_the_results": {"notes": ["The free electrons' plasma energy is 4.30 eV (4.6 across c and 3.6 along c). The plasmon is given for light polarised across c, where the crystal conducts best. That polarisation's ε₁ first rises through zero at 1.15 eV, but with an ε₂ of 26 that is too damped to count as a plasmon. The lowest zero that is sharp, or has little loss, is the plasmon at 13.16 eV.", "Up to 8 eV, the mean ε₂ of the transitions between bands has a local peak of 30 at 1.4 eV. For light polarised across c, the ε₂ of the transitions between bands is already over 1 at 0.3 eV, the lowest energy that is looked at, so no onset is given. A clear window, in which it stays under 1 just above the plasmon, is looked for only where the plasmon lies under 5 eV.", "At 633 nm, by axis, ε is −4.3 + 28i across c and 0.74 + 10i along c. Depending on the polarisation, it reflects 62% across c and 41% along c, a contrast of 21 points.", "The absorption of a small sphere of it in water has no strong, clear peak between 0.5 and 5 eV, but rises to 78 μm² per μm³ by 5 eV. The sphere's plasmon needs ε₁ near −3.5 and a small ε₂.", "From 1.82 eV to 4.74 eV, ε₁ is negative for one polarisation and positive for another, and that is the widest of several such stretches. But to count as hyperbolic it has to be larger in size than ε₂ in both, and no such range is 0.05 eV wide. Within that stretch it comes nearest at 3.23 eV, where ε is −7.3 + 12i across c and 6.1 + 9.6i along c."]}, "run_times": {"this_property": ["r²SCAN single point with independent-particle optics (9 atoms, 360 k-points, 141 bands, k·p interpolation between the k-points): 2.1 min on 4 vCPUs (AMD EPYC)."]}}